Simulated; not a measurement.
{"formula": "Ho3PON4", "space_group": "I4/mcm", "property": "surface energy and band edges", "of": {"face": "(1 1 2)", "termination": "half a plane of P2O2, with N at 0.29 Å beneath it as cut"}, "method": {"name": "r²SCAN on a slab, with HSE06 for the band edges that are marked so", "program": "our DFT code", "known_error": "In our tests on ten faces, ionisation energies were on average 0.4 eV off in HSE06 and 0.8 in r²SCAN, and up to 1.1 and 1.7 too low (MgO), and seven faces' affinities 0.3 and 0.4 eV off on average, and up to 0.9 and 1.2; the surface energy is untested."}, "notes": ["The cut leaves half of one plane on each side, and a face that ends in a whole plane can have very different values.", "The cut breaks 16.3 Ho–N (2.28 to 2.64 Å), 9.8 Ho–O (2.33 to 2.63 Å) and 3.3 P–N (1.64 Å) bonds per nm², for the two new faces together.", "The band edges leave out the 4f levels of Ho, which may really lie in the gap and set the ionisation energy or the affinity.", "The slab is bare and stoichiometric. A learned potential (PET-OMat) chose its cut and starting positions, from which r²SCAN relaxed it, with its middle held. A reconstruction may have been missed.", "The remaining notes are on the crystal's structure and ground state.", "Ho is calculated as trivalent, with its 4f electrons held in the core, so their moment and levels are left out. Its PAW file is pslibrary's, regenerated with an added f projector that was set by agreement with VASP.", "The gap in r²SCAN is usually too narrow, but the 4f levels that are left out, above all Pr's and Tb's, can really lie inside a wide gap, and make the real one narrower still."], "caution": "Some of these results are doubtful; see the notes after them.", "structure": {"cell": {"a": 6.302, "c": 10.531}, "sites": [["Ho", "4a", 0, 0, 0.25], ["Ho", "8h", 0.1747, 0.6747, 0], ["P", "4b", 0, 0.5, 0.25], ["O", "4c", 0, 0, 0], ["N", "16l", 0.142, 0.642, 0.3495]], "relaxed_in": "r²SCAN", "starting_structure": "a calculated one from the Open Quantum Materials Database", "slab": {"atoms": 108, "thickness_A": 20.4, "surface_cell": {"a": 6.9, "b": 8.91, "gamma": 90.0}}}, "values": {"surface_energy_J_per_m2": 1.68, "ionisation_energy_eV": 4.41, "electron_affinity_eV": 2.36, "ionisation_energy_hse06_eV": 4.84, "electron_affinity_hse06_eV": 2.11, "gap_at_face_eV": 2.05, "tensile_surface_stress_averaged_over_directions_N_per_m": 1.2, "outer_atoms_move_out_from_slab_middle_A": {"P": -0.29, "O": -0.31}}, "ground_state": {"method": "r²SCAN", "program": "our DFT code", "energy_above_hull_meV_per_atom": 0, "magnetic_order_without_4f_moments": "none"}, "notes_on_the_results": {"notes": ["Those differ slightly, which adds to the error of any difference between the runs, and can by itself fail a check."]}, "run_times": {"this_property": ["The learned potential PET-OMat, first guess at the structure, which DFT may not use (18 atoms): 9 s on 4 vCPUs (Intel Xeon).", "The learned potential PET-OMat, screening and relaxations of candidate slabs, 3 runs (at most 128 atoms): from 94 s (1 face) to 6.1 min (12 faces) on 16 vCPUs (Intel Xeon), summing to 9.8 min.", "Our DFT code, r²SCAN relaxation in a fixed cell, 7 runs (cell with vacuum): from 26 s (72 atoms, 6 k-points, 7 steps) to 62 s (108 atoms, 24 k-points, 4 steps) on 16 vCPUs, summing to 4.5 min.", "Our DFT code, r²SCAN single point, 9 runs: from 9 s (18 atoms, 165 k-points) to 56 s (18 atoms, 1,134 k-points) on 16 vCPUs, summing to 4.2 min.", "Our DFT code, r²SCAN single point, 2 runs: 26 s (36 atoms, 30 k-points) and 26 s (18 atoms, 72 k-points) on 4 vCPUs (Intel Xeon).", "Our DFT code, r²SCAN single point with band energies, 2 runs (108 atoms, cell with vacuum): 49 s (6 k-points, bands at 17 k-points) and 67 s (9 k-points, bands at 16 k-points) on 16 vCPUs (AMD EPYC).", "Our DFT code, r²SCAN single point with band energies, 2 runs (18 atoms, bands at 1 k-point): 9 s (32 k-points) and 11 s (75 k-points) on 4 vCPUs (Intel Xeon).", "Our DFT code, HSE06 single point with band energies (18 atoms, 75 k-points, bands at 3 k-points): 1.9 min on 16 vCPUs (AMD EPYC).", "Our DFT code, HSE06 single point, unfinished, 2 runs (72 atoms, cell with vacuum): 5.0 h (4 k-points) and 5.0 h (8 k-points) on 16 vCPUs.", "Our DFT code, HSE06 single point (72 atoms, 4 k-points, cell with vacuum): 2.6 h on 16 vCPUs (Intel Xeon).", "Our DFT code, r²SCAN single point, 2 runs (cell with vacuum): 66 s (72 atoms, 8 k-points) and 4.8 min (108 atoms, 54 k-points) on 16 vCPUs.", "Our DFT code, r²SCAN single point with band energies (108 atoms, 54 k-points, bands at 14 k-points, cell with vacuum): 13 min on 16 vCPUs (Intel Xeon).", "Together these used 213 vCPU-hours.", "These runs were for 3 cuts of its faces together."]}}